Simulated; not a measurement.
{"material": "Fd-3m La₂Hf₂O₇(110) on Fm-3m Ir(110)", "what": "A dielectric film's permittivity, and the inverse capacitance of its ideal interface, calculated in r²SCAN+rVV10", "check_against_measurements": "The interface capacitance from this method failed its check against measurements, so it is only an ideal, abrupt interface's and shouldn't be taken for a real device's. On six measured capacitors it did worse than guessing, being about 60 m²/F too low for two of amorphous Al₂O₃, for which sapphire stood in, and from 7 too low to 9 too high for the others. The permittivities were far better than guessing, but also missed the bars that were set beforehand: the static one through a few crystals with soft modes, and the electronic one narrowly.", "cell": {"method": "Both lattices are from r²SCAN+rVV10 in VASP, and the electrode is strained to fit the film. This is the pair's smallest fit, whose faces needn't be those that would grow. The learned potential PET-MAD, with D3's dispersion, relaxed 32 placings and chose the endings and how the two lie. r²SCAN+rVV10 in our DFT code then relaxed the stack to 0.01 eV/Å, within any symmetry that it nearly had, and with the electrode's last 3 Å held where that potential left it. The DFT runs have no spin. It wasn't searched for unstable modes, and nothing tests whether the two would react.", "film": {"bulk_lattice_lengths_A": [10.736, 10.736, 10.736], "atoms": 132, "thickness_between_outer_atoms_A": 23.0, "plane_at_the_interface_before_relaxing": "1 La and 1 Hf and 2 O"}, "electrode": {"bulk_lattice_lengths_A": [3.833, 3.833, 3.833], "atoms": 64, "thickness_between_outer_atoms_A": 9.4, "plane_at_the_interface_before_relaxing": "8 Ir", "strain_in_the_plane": "−1.0% and −1.0%"}, "shortest_distance_across": "2.03 Å, from the electrode's Ir to the film's O"}, "definitions": "The permittivity is along the film's normal. For a film of thickness t, 1/C per area is t/(ε ε₀) plus this one interface's inverse capacitance, and a capacitor's other interface adds its own. t counts from where the film would begin if all its atoms had the density of its middle, and each Å by which that plane is moved into the film adds 11.29/ε m²/F. A negative value only means that the film acts thinner than t. The added oxide thickness is the same quantity in Å of SiO₂. The electrode's imperfect screening is included. A small part of that, the Fermi level's rise within its bands, was worked out from its levels outside the program. Here t counts from 1.97 Å above the electrode's highest atom. Our DFT code's own output counts t from the input's dielectric_boundary, midway between the two sides, and lacks that small part, so it prints another value.", "with_relaxed_ions": {"method": "r²SCAN+rVV10, on 4×3 k-points with 0.15 eV of Gaussian smearing. A charged sheet over the film draws in 3×10¹² electrons per cm², and the values come from a straight line through the potential's change in the film. The ions relax in its field, at 0 K, with the film free along its normal and in shear but clamped in its plane. Constant forces cancel those that the first relaxation left.", "program": "Our DFT code (PAW, 500 eV)", "known_error": "The permittivity was a median of 4% from measurements at room temperature, on 39 crystals, but four of the five measured above 30 came out 18 to 110% too high. The inverse capacitance failed its check, and in trials on about 40 stacks a thicker film, a tighter relaxation or an electrode's finer k-mesh moved it by up to 0.8 m²/F, but for one that then fell into another structure.", "errors_from_the_lines_bend_and_any_leak_alone": {"permittivity": 0.2, "inverse_capacitance_m2_per_F": 0.06}, "static_permittivity": 25.0, "inverse_interface_capacitance_m2_per_F": 2.5, "added_oxide_thickness_A": 0.9}, "with_frozen_ions": {"method": "r²SCAN+rVV10, on 4×3 k-points with 0.15 eV of Gaussian smearing. A charged sheet over the film draws in 3×10¹² electrons per cm², and the values come from a straight line through the potential's change in the film. The ions are frozen.", "program": "Our DFT code (PAW, 500 eV)", "known_error": "The permittivity was 5% too high on average, against 36 measured crystals. This inverse capacitance wasn't compared with measurements. A k-mesh twice as fine moved it by up to 0.3 m²/F on ten electrodes. VASP repeated it within 0.5 on five of the six stacks that had a value in both codes.", "errors_from_the_lines_bend_and_any_leak_alone": {"permittivity": 0.02, "inverse_capacitance_m2_per_F": 0.1}, "electronic_permittivity": 4.33, "inverse_interface_capacitance_m2_per_F": 3.5, "added_oxide_thickness_A": 1.2}, "bulk_crystal": {"method": "The dielectric response of the film's bulk crystal in r²SCAN+rVV10, along the film's normal, at 0 K and in a fixed cell", "program": "our DFT code", "known_error": "Against measurements, the electronic value was 5% too high on average (41 crystals). The static one was a median of 5% off (43), but up to 60% too high where a mode is soft, and over three times too high in rutile.", "pressure_at_this_lattice_GPa": 0.4, "static_permittivity": 24.9, "electronic_permittivity": 4.33}, "structure": {"about": "As relaxed above. The first 132 atoms are the film's.", "cell_in_the_plane_A": [[7.592, 0.0], [0.0, 10.736]], "symbols": "O O La Hf O O La La Hf Hf O O O O O O O O O O La La Hf Hf O O O O La La Hf Hf O O O O O O O O O O La La Hf Hf O O O O La La Hf Hf O O O O O O O O O O La La Hf Hf O O O O La La Hf Hf O O O O O O O O O O La La Hf Hf O O O O La La Hf Hf O O O O O O O O O O La La Hf Hf O O O O La La Hf Hf O O O O O O O O La Hf O O Ir Ir Ir Ir Ir Ir Ir Ir Ir Ir Ir Ir Ir Ir Ir Ir Ir Ir Ir Ir Ir Ir Ir Ir Ir Ir Ir Ir Ir Ir Ir Ir Ir Ir Ir Ir Ir Ir Ir Ir Ir Ir Ir Ir Ir Ir Ir Ir Ir Ir Ir Ir Ir Ir Ir Ir Ir Ir Ir Ir Ir Ir Ir Ir", "positions_A": "2.11 2.85 40.29; 5.49 2.85 40.29; 7.59 4.30 40.09; 3.80 3.96 39.96; 5.28 5.47 39.76; 2.32 5.47 39.76; 5.71 1.46 38.32; 1.88 1.46 38.32; 5.61 6.64 38.14; 1.99 6.64 38.14; 7.59 3.02 38.26; 3.80 0.24 38.25; 3.80 7.55 38.21; 0.00 6.20 38.49; 3.80 3.30 38.14; 0.00 10.67 38.24; 5.40 5.40 36.63; 6.06 8.16 36.82; 1.54 8.16 36.82; 2.20 5.40 36.63; 3.80 9.46 36.57; 7.59 3.96 36.18; 3.80 4.04 36.20; 7.59 9.57 36.51; 2.24 2.76 35.95; 1.58 10.79 35.96; 6.02 10.79 35.96; 5.36 2.76 35.95; 1.88 6.88 34.42; 5.72 6.88 34.42; 1.90 1.37 34.42; 5.69 1.37 34.42; 3.80 8.18 34.51; 7.59 5.48 34.42; 7.59 2.27 34.42; 3.80 0.60 34.37; 7.59 8.64 34.49; 3.80 5.01 34.41; 1.57 10.81 32.85; 2.24 2.77 32.87; 5.36 2.77 32.87; 6.03 10.81 32.85; 7.59 4.15 32.50; 3.80 9.51 32.59; 0.00 9.46 32.57; 3.80 4.10 32.51; 6.04 8.12 32.22; 5.36 5.46 32.18; 2.24 5.46 32.18; 1.56 8.12 32.22; 5.70 1.43 30.64; 1.90 1.43 30.64; 5.69 6.80 30.63; 1.91 6.80 30.63; 7.59 2.78 30.62; 3.80 10.82 30.66; 3.80 7.67 30.65; 0.00 5.95 30.63; 3.80 3.25 30.62; 0.00 10.33 30.65; 5.35 5.46 29.07; 6.03 8.15 29.08; 1.56 8.15 29.08; 2.24 5.46 29.07; 3.80 9.47 28.77; 0.00 4.10 28.71; 3.80 4.12 28.72; 0.00 9.49 28.75; 2.24 2.78 28.39; 1.56 10.83 28.40; 6.04 10.83 28.40; 5.36 2.78 28.39; 1.90 6.80 26.84; 5.70 6.80 26.84; 1.90 1.43 26.84; 5.70 1.43 26.84; 3.80 8.14 26.86; 0.00 5.45 26.82; 0.00 2.30 26.83; 3.80 0.57 26.84; 0.00 8.63 26.84; 3.80 4.96 26.82; 1.56 0.09 25.28; 2.24 2.76 25.26; 5.35 2.76 25.26; 6.04 0.09 25.28; 0.00 4.14 24.89; 3.80 9.51 24.98; 0.00 9.48 24.93; 3.80 4.10 24.90; 6.03 8.15 24.61; 5.36 5.45 24.62; 2.24 5.45 24.62; 1.57 8.15 24.61; 5.68 1.48 23.07; 1.91 1.48 23.07; 5.70 6.75 23.06; 1.89 6.75 23.06; 7.59 2.79 22.98; 3.80 0.11 23.08; 3.80 7.64 23.04; 0.00 5.96 23.11; 3.80 3.25 22.99; 0.00 10.38 23.03; 5.37 5.41 21.54; 6.05 8.11 21.50; 1.54 8.11 21.50; 2.23 5.41 21.54; 3.80 9.35 21.28; 0.00 4.07 20.93; 3.80 4.18 21.00; 0.00 9.41 21.18; 2.25 2.79 20.65; 1.62 10.79 20.81; 5.98 10.79 20.81; 5.34 2.79 20.65; 1.94 6.76 19.24; 5.66 6.76 19.24; 1.83 1.31 19.33; 5.77 1.31 19.33; 3.80 8.28 19.32; 0.00 5.58 19.30; 0.00 2.17 19.24; 3.80 0.83 19.03; 0.00 8.86 19.25; 3.80 5.25 19.28; 1.50 0.18 17.59; 6.10 0.18 17.59; 3.80 9.69 17.44; 0.00 9.42 17.30; 5.90 8.17 17.35; 1.70 8.17 17.35; 0.00 1.51 6.00; 5.70 0.17 7.21; 0.00 1.51 8.62; 5.70 0.17 10.00; 0.00 1.50 11.30; 5.69 0.17 12.76; 0.00 1.55 14.06; 5.74 0.22 15.39; 3.80 1.51 6.00; 1.90 0.17 7.21; 3.80 1.51 8.62; 1.90 0.17 10.00; 3.80 1.50 11.31; 1.90 0.17 12.76; 3.80 1.53 14.12; 1.85 0.22 15.39; 0.00 4.20 6.00; 5.70 2.85 7.21; 0.00 4.20 8.62; 5.70 2.84 10.00; 0.00 4.19 11.30; 5.69 2.85 12.67; 0.00 4.20 14.10; 5.70 2.88 15.31; 3.80 4.20 6.00; 1.90 2.85 7.21; 3.80 4.20 8.62; 1.90 2.84 10.00; 3.80 4.19 11.30; 1.90 2.85 12.67; 3.80 4.19 14.11; 1.90 2.88 15.31; 0.00 6.88 6.00; 5.70 5.54 7.21; 0.00 6.88 8.62; 5.70 5.54 10.00; 0.00 6.89 11.29; 5.70 5.54 12.66; 0.00 6.86 14.06; 5.69 5.50 15.30; 3.80 6.88 6.00; 1.90 5.54 7.21; 3.80 6.88 8.62; 1.90 5.54 10.00; 3.80 6.89 11.30; 1.90 5.54 12.66; 3.80 6.86 14.07; 1.90 5.50 15.30; 0.00 9.56 6.00; 5.70 8.22 7.21; 0.00 9.56 8.62; 5.70 8.23 9.97; 0.00 9.56 11.31; 5.69 8.23 12.71; 0.00 9.56 14.10; 5.70 8.17 15.33; 3.80 9.56 6.00; 1.90 8.22 7.21; 3.80 9.56 8.62; 1.90 8.23 9.97; 3.80 9.56 11.31; 1.91 8.23 12.71; 3.80 9.57 14.14; 1.89 8.17 15.33"}, "run_times": ["structure search with the learned potential PET-MAD and D3 (196 atoms): 461 s on 16 vCPUs (AMD EPYC).", "r²SCAN+rVV10 relaxation of the stack in our DFT code, with no result: 335 s on 16 vCPUs (AMD EPYC).", "r²SCAN+rVV10 relaxation of the stack in our DFT code (196 atoms): 1,207 s on 32 vCPUs (AMD EPYC).", "r²SCAN+rVV10 gating of the stack with frozen ions in our DFT code (196 atoms): 1,155 s on 60 vCPUs (Intel Xeon).", "r²SCAN+rVV10 gating of the stack with relaxed ions in our DFT code (196 atoms): 6,540 s on 60 vCPUs (Intel Xeon).", "r²SCAN+rVV10 dielectric response of the bulk crystal in our DFT code (22 atoms): 177 s on 16 vCPUs (AMD EPYC)."]}